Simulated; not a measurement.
{"formula": "Cd4BeS5", "space_group": "I-4", "property": "large polarons", "method": {"name": "r²SCAN, by Fröhlich's model and Feynman's solution of it, from the band masses, the Born charges and the vibrations at Γ", "program": "dft", "known_error": "In our tests on six simple semiconductors and halides, the electrons' coupling lay within 20% of the value that follows from measurements in five (listed by Devreese, arXiv:cond-mat/0004497) and was half of it in CuCl (whose measured phonon we took from memory), and holes, edges of d or f bands and compounds of Pb, Bi or Po weren't tested."}, "notes": ["Masses are in electron masses, at the polar phonons' energy from each band edge, and α is the Fröhlich coupling. The model leaves out short-range forces, which can trap a carrier whatever its α.", "The remaining notes are on the crystal's structure and ground state.", "The gap in r²SCAN is typically 20 to 30% too narrow, by our tests."], "structure": {"cell": {"a": 8.922, "c": 5.691}, "sites": [["Cd", "8g", 0.1045, 0.2902, 0.4999], ["Be", "2a", 0, 0, 0], ["S", "2c", 0, 0.5, 0.25], ["S", "8g", 0.0837, 0.8217, 0.786]], "relaxed_in": "r²SCAN", "starting_structure": "a calculated one, made by putting other elements into a structure from the Materials Project or the Crystallography Open Database and relaxing it with the learned potential PET-OMat"}, "values": {"electron_frohlich_coupling": 0.625, "electron_polaron_binding_meV": 24, "electron_polaron_mass_m_e": 0.22, "hole_frohlich_coupling": 1.37, "hole_polaron_binding_meV": 54, "hole_polaron_mass_m_e": 1.2, "mean_longitudinal_polar_phonon_meV": 38}, "ground_state": {"method": "r²SCAN", "program": "dft", "energy_above_hull_meV_per_atom": 25, "magnetic_order": "none"}, "notes_on_the_results": {"notes": ["ε∞ is 5.45 and ε₀ is 9.12, and 1/ε∞ − 1/ε₀, as a mean over directions, is 0.0738. The longitudinal polar modes that screen most lie between 29 and 63 meV.", "Electrons, at Γ: the conductivity mass is 0.19, and α uses ⟨√m⟩² = 0.19. Summed over the polar modes, α is 0.62, and with a mean phonon of 38 meV the length √(ħ/2mω) is 22.6 Å. The polaron is bound by 24.1 meV, and its mass is 0.22.", "Holes, at Γ: the conductivity mass is 0.93, and α uses ⟨√m⟩² = 0.94, over 3 bands. Summed over the polar modes, α is 1.37, and with a mean phonon of 38 meV the length √(ħ/2mω) is 10.3 Å. The polaron is bound by 53.6 meV, and its mass is 1.2. By direction and band, the masses run from about 0.19 to 4.4 or more, so one mass stands for them only roughly."]}, "run_times": {"this_property": ["r²SCAN DFPT Γ-point phonons, permittivity and Born charges with their ground state (10 atoms, 81 k-points, further k-points of its own for the field's response): 49 s on 16 vCPUs (AMD EPYC).", "r²SCAN single point with band energies (10 atoms, 45 k-points, bands at 49 k-points): 14 s on 4 vCPUs (AMD EPYC).", "Together these used 14 vCPU-minutes."]}}